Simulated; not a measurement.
{"material": "amorphous In₂₀Ga₈S₆₆Se₆", "family": "selector and phase-change alloys", "design": {"base": "S", "second": "Se", "second_percent": 6, "third": "Ga", "third_percent": 8, "fourth": "In", "fourth_percent": 20}, "nominal_atomic_percent": {"Ga": 8.0, "In": 20.0, "S": 66.0, "Se": 6.0}, "method": "One cell of this glass, which learned potentials quenched from the melt and DFT then relaxed. One cell's values scatter about the glass's. The melts were cooled under a load, which was chosen to bring six trial glasses near their measured densities. So fast a quench leaves more disorder than a real glass has, and the composition may really crystallise or unmix. VASP then calculated the cells in r²SCAN+rVV10 at one k-point, without spin. A cell counts as relaxed if no force is over 0.15 eV/Å. A learned potential proposes how the ions follow a strain or a field, and directions in which it slides are pinned. That can leave one cell's modulus a fifth too high. The moduli are Voigt's averages, an upper bound. Neighbours are counted within 0.4 Å of the sum of their covalent radii but not across four-membered rings, and their means are over the atoms. The mean bond length averages each kind of bond's median. The formation energy is from the elements' crystals and molecules, whose runs had their own cutoff and k-meshes, with no correction. The electrons' responses are plain r²SCAN's. The spectrum is of independent electrons on a finer mesh, with the empty bands raised by HSE06's shift. Tauc's line is fitted where α is 100,000 to 400,000 per cm. The index is at 1550 nm, from that spectrum alone. The index leaves out the defects' absorption, below the Tauc gap or under 0.25 eV in r²SCAN. A nearly gapless cell's index can be a fifth from the others'.", "check_against_measurements": {"summary": "Against measurements on chalcogenide films and glasses, this method's mean error, and its root-mean-square error in a change, were: density 3% low and 4% (32 cases, and 1 with no value); Young's modulus 14% low and 20% (32 cases); index 7% high and 11% (18 cases); dielectric constant κ 4% high and 24% (8 cases, and 2 with no value); Tauc gap 22% low and 29% (27 cases). Over amorphous materials of all sorts, they were 1% high and 2% for 50 bond lengths, and 1% high and 13% for 53 coordination numbers. Between like materials the Tauc gap did no better than predicting no change. There were too few cases to judge dielectric constant κ. No formation energy or thermal conductivity was compared.", "properties": {"density": {"bar": "met", "least_change_taken_as_resolved": "10%"}, "Young's modulus": {"bar": "missed, with an error in a change of 20%, against a bar of 13% and 44% for predicting no change", "least_change_taken_as_resolved": "22%"}, "refractive index": {"bar": "missed, with an error in a change of 11%, against a bar of 3.5% and 22% for predicting no change", "least_change_taken_as_resolved": "13%"}, "mean bond length": {"bar": "missed, with an error in a change of 2.7% among films, against a bar of 2% and 22% for predicting no change", "least_change_taken_as_resolved": "4%"}, "mean coordination number": {"bar": "missed, with an error in a change of 13% (15% among films), against a bar of 10% and 69% for predicting no change", "least_change_taken_as_resolved": "17%"}}, "failed": {"Tauc gap, between like materials": "an error in a change of 29%, against a bar of 9% and 24% for predicting no change"}}, "atoms_in_the_cell": {"Ga": 8, "In": 20, "S": 66, "Se": 6}, "density_g_per_cm3": 3.647, "youngs_modulus_gpa": 27.99, "mean_coordination": 3.12, "mean_bond_length_angstrom": 2.43, "formation_energy_ev_per_atom": -0.408, "bulk_modulus_gpa": 22.62, "shear_modulus_gpa": 10.817, "failures": [], "structure_from_the_learned_potential": {"cubic_cell_side_angstrom": 13.41, "positions_angstrom": {"Ga": [[13.058, 4.95, 2.319], [4.014, 1.62, 12.589], [10.305, 0.471, 9.81], [4.233, 11.16, 7.905], [4.252, 8.085, 5.842], [4.591, 4.776, 10.976], [12.151, 8.89, 0.427], [10.089, 11.584, 0.849]], "In": [[8.681, 9.13, 12.122], [5.275, 13.139, 1.468], [0.415, 3.904, 5.743], [2.276, 2.408, 2.456], [13.185, 1.824, 9.12], [5.813, 4.094, 1.16], [7.179, 10.156, 2.826], [8.185, 0.439, 3.882], [11.567, 1.257, 3.157], [7.516, 9.635, 7.098], [10.568, 7.154, 5.658], [6.947, 13.378, 7.768], [4.57, 4.524, 7.315], [6.805, 6.38, 4.691], [9.566, 4.108, 3.962], [3.389, 5.201, 4.222], [11.955, 0.947, 12.528], [4.961, 12.062, 4.85], [10.401, 0.705, 6.567], [9.249, 7.375, 1.733]], "S": [[8.885, 5.325, 5.99], [6.095, 11.985, 12.734], [4.768, 10.891, 2.631], [0.204, 5.8, 0.341], [10.796, 9.783, 2.01], [12.444, 8.503, 10.254], [0.756, 12.864, 4.569], [1.034, 9.635, 3.665], [1.523, 9.668, 12.318], [4.487, 11.621, 11.602], [9.687, 8.628, 7.921], [3.614, 13.348, 10.985], [12.916, 3.093, 11.784], [12.44, 13.149, 10.415], [9.427, 1.341, 11.817], [13.137, 9.717, 8.695], [10.831, 2.306, 8.509], [11.616, 9.389, 5.272], [9.623, 3.443, 11.478], [0.202, 9.18, 5.518], [7.285, 8.667, 0.751], [3.461, 4.507, 1.766], [11.965, 5.624, 8.715], [6.022, 5.714, 12.602], [0.472, 7.642, 1.21], [0.161, 11.453, 3.262], [7.408, 8.073, 10.286], [13.244, 6.644, 9.969], [12.612, 6.102, 6.821], [6.372, 1.444, 9.737], [3.502, 6.59, 10.167], [8.889, 7.194, 9.223], [6.192, 4.74, 9.252], [1.169, 0.5, 7.494], [8.044, 1.604, 6.133], [7.46, 3.098, 9.291], [0.839, 5.768, 4.053], [7.613, 5.259, 2.422], [11.215, 4.038, 12.568], [2.858, 0.542, 0.918], [6.349, 11.042, 8.791], [11.05, 5.926, 3.049], [3.106, 10.394, 13.218], [6.168, 7.586, 6.967], [3.122, 2.721, 8.227], [6.123, 1.92, 0.024], [4.424, 13.269, 6.983], [2.454, 2.66, 4.889], [11.857, 13.078, 1.145], [9.328, 2.227, 2.416], [11.642, 2.768, 5.199], [13.246, 2.7, 1.863], [2.998, 10.01, 9.424], [3.487, 10.202, 5.968], [4.628, 7.445, 3.695], [5.604, 4.164, 5.136], [1.173, 10.953, 9.404], [3.03, 3.368, 11.701], [8.455, 8.272, 4.029], [10.481, 12.784, 4.448], [5.66, 0.852, 3.639], [13.229, 10.685, 12.848], [7.366, 11.309, 5.253], [2.903, 6.839, 12.118], [8.117, 12.277, 1.796], [9.437, 12.454, 8.329]], "Se": [[1.263, 3.895, 8.408], [2.817, 6.386, 6.787], [9.77, 11.419, 11.918], [4.753, 7.537, 13.116], [10.537, 7.357, 12.782], [13.062, 12.614, 6.621]]}}, "structure_relaxed_by_dft": {"cubic_cell_side_angstrom": 13.534, "positions_angstrom": {"Ga": [[13.142, 5.038, 2.326], [4.069, 1.6, 12.759], [10.347, 0.508, 9.933], [4.312, 11.23, 8.042], [4.301, 8.1, 5.954], [4.603, 4.784, 11.081], [12.255, 9.012, 0.338], [10.174, 11.69, 0.891]], "In": [[8.774, 9.227, 12.22], [5.323, 13.242, 1.551], [0.392, 3.959, 5.728], [2.272, 2.465, 2.441], [13.186, 1.947, 9.349], [5.853, 4.119, 1.184], [7.22, 10.23, 2.894], [8.258, 0.343, 4.018], [11.602, 1.324, 3.194], [7.587, 9.676, 7.217], [10.644, 7.195, 5.72], [6.996, 13.455, 7.859], [4.559, 4.523, 7.337], [6.864, 6.458, 4.733], [9.536, 4.194, 3.927], [3.417, 5.262, 4.218], [12.056, 0.861, 12.687], [4.982, 12.152, 4.948], [10.343, 0.962, 6.672], [9.415, 7.57, 1.768]], "S": [[8.928, 5.372, 6.034], [6.09, 12.017, 12.938], [4.803, 10.966, 2.718], [0.19, 5.9, 0.338], [10.954, 9.874, 2.011], [12.529, 8.683, 10.187], [1.254, 12.818, 4.388], [1.109, 9.594, 3.694], [1.596, 9.718, 12.507], [4.475, 11.712, 11.802], [9.8, 8.67, 7.961], [3.712, 13.478, 11.127], [13.059, 3.032, 11.921], [12.526, 13.293, 10.466], [9.558, 1.402, 12.004], [13.265, 9.793, 8.602], [10.824, 2.429, 8.681], [11.733, 9.437, 5.247], [9.761, 3.466, 11.606], [0.191, 9.255, 5.517], [7.4, 8.766, 0.772], [3.467, 4.572, 1.738], [12.074, 5.718, 8.812], [6.082, 5.687, 12.687], [0.385, 7.734, 1.232], [0.405, 11.454, 3.17], [7.532, 8.136, 10.347], [13.341, 6.822, 10.005], [12.719, 6.123, 6.897], [6.575, 1.423, 9.889], [3.431, 6.57, 10.289], [9.001, 7.232, 9.295], [6.176, 4.716, 9.316], [0.889, 0.818, 7.244], [7.974, 1.651, 6.193], [7.509, 3.136, 9.361], [0.838, 5.85, 4.057], [7.651, 5.361, 2.435], [11.425, 4.13, 12.58], [2.883, 0.537, 0.967], [6.424, 11.112, 8.94], [11.117, 6.007, 3.082], [3.127, 10.554, 13.387], [6.228, 7.608, 7.064], [3.118, 2.668, 8.311], [6.175, 1.89, 0.088], [4.426, 13.349, 7.124], [2.471, 2.738, 4.894], [11.964, 13.164, 1.24], [9.319, 2.192, 2.491], [11.68, 2.888, 5.232], [13.324, 2.758, 1.894], [2.929, 10.215, 9.578], [3.556, 10.235, 6.125], [4.665, 7.527, 3.777], [5.634, 4.216, 5.15], [1.134, 11.123, 9.278], [3.073, 3.331, 11.806], [8.53, 8.385, 4.1], [10.715, 12.996, 4.683], [5.707, 0.81, 3.738], [13.388, 10.767, 12.849], [7.424, 11.436, 5.402], [2.956, 6.887, 12.263], [8.211, 12.366, 1.902], [9.522, 12.649, 8.384]], "Se": [[1.273, 3.846, 8.454], [2.807, 6.406, 6.845], [9.857, 11.561, 12.081], [4.853, 7.561, 13.148], [10.656, 7.461, 12.859], [0.175, 12.537, 6.407]]}}, "run_times": ["melt and quench on a learned NEP in LAMMPS, and an anneal on PET-MAD-S 1.6, 6 runs (100 atoms): 991 to 1,508 s each on 4 vCPUs (AMD EPYC).", "r²SCAN+rVV10 relaxation in VASP, 6 runs (100 atoms): 570 to 5,399 s each on 16 vCPUs (AMD EPYC, Intel Xeon).", "r²SCAN response to a field in VASP, with no result, 3 runs: 82 to 114 s each on 16 vCPUs (AMD EPYC).", "r²SCAN+rVV10 elastic constants in VASP, 6 runs (100 atoms): 687 to 1,581 s each on 16 vCPUs (AMD EPYC, Intel Xeon).", "HSE06 levels in VASP, 4 runs (100 atoms): 151 to 1,288 s each on 16 vCPUs (AMD EPYC, Intel Xeon).", "r²SCAN optical spectrum in VASP, 4 runs (100 atoms): 416 to 1,008 s each on 16 vCPUs (AMD EPYC, Intel Xeon).", "r²SCAN response to a field in VASP (100 atoms): 2,746 s on 16 vCPUs (AMD EPYC).", "r²SCAN+rVV10 force constants in VASP (100 atoms): 658 s on 16 vCPUs (AMD EPYC)."]}